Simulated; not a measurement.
{"formula": "Ni2HfGeO6", "space_group": "R3", "property": "refractive index and optical absorption", "method": {"name": "r²SCAN+U by independent particles, moved to HSE06's gap, without excitons, local fields, phonons or spin–orbit coupling", "program": "dft", "known_error": "We have no test on magnets, and in our tests on 54 other crystals with direct gaps over 1.2 eV, it missed the refractive index measured below the gap by 3% on average."}, "notes": ["In a magnet one shift for all transitions is crude, and those within an ion's own shell, which colour many such crystals, are missing.", "The onsets share the error of HSE06's gap. In our tests on 44 magnetic insulators of 3d metals, HSE06 missed the measured gap, mostly an edge of absorption, by 0.7 eV on average, and was usually too wide.", "Coordinates of k are in the reciprocal axes of the conventional cell.", "The remaining notes are on the crystal's structure and ground state.", "In our tests on oxides of divalent Mn or Ni, the gap in r²SCAN with a U was mostly too narrow, by up to 1.8 eV.", "r²SCAN+U can choose the wrong magnetic order, or give one to a crystal that really has none."], "structure": {"cell": {"a": 5.088, "c": 13.811}, "sites": [["Ni", "3a", 0, 0, 0], ["Ni", "3a", 0, 0, 0.4951], ["Hf", "3a", 0, 0, 0.2031], ["Ge", "3a", 0, 0, 0.6987], ["O", "9b", 0.0331, 0.335, 0.7646], ["O", "9b", 0.0464, 0.6756, 0.272]], "relaxed_in": "r²SCAN+U (U = 2.4 eV on Ni)", "starting_structure": "a calculated one from the Alexandria database"}, "values": {"refractive_index_at_long_wavelengths": 2.02, "electronic_permittivity": 4.07, "refractive_index_at_589_nm": 2.05, "refractive_index_at_589_nm_by_polarisation": {"across c": 2.06, "along c": 2.04}, "birefringence_at_long_wavelengths": 0.016, "birefringence_at_589_nm": 0.016, "abbe_number": 41, "onset_of_direct_absorption_at_1_per_μm_eV": 5.13, "onset_above_band_gap_eV": 0.07, "onset_of_direct_absorption_at_10_per_μm_eV": 5.32, "direct_absorption_at_589_nm_per_μm": 0, "efficiency_of_an_ideal_solar_cell_0.5_μm_thick_by_direct_absorption_percent": 0.0}, "ground_state": {"method": "r²SCAN+U", "program": "dft", "energy_above_hull_meV_per_atom": 88, "magnetic_order": "ferrimagnetic"}, "notes_on_the_results": {"notes": ["Every transition is moved up by 1.23 eV, which makes the least direct gap 5.13 eV, as in HSE06. The band gap in HSE06 is 5.06 eV, and without phonons nothing is absorbed between the two.", "The transition across r²SCAN+U's least direct gap, at a point near k = (0.27, 0.16, 0.52), is weak: its Kane energy 2|p|²/m is 0.12 eV, as a mean over polarisations (0.14 across c and 0.07 along c). The first transition at that point whose mean Kane energy is 1 eV or more lies 2.12 eV higher.", "The polarisations' onsets lie close together: their spread, from where one reaches 1 per μm to where all do, is 0.01 eV.", "Up to 12 eV, the mean ε₂, smoothed by 0.1 eV, has peaks of 1.2 at 5.6 eV, 5.3 at 7.3 eV, 4.4 at 8.2 eV and 4.4 at 9.0 eV.", "The remaining notes are on the crystal's structure and ground state.", "Its opposed Ni moments are equal, as in an antiferromagnet, and it counts as ferrimagnetic only because no symmetry relates their sites."]}, "run_times": {"this_property": ["HSE06 single point with band energies (10 atoms, 4×4×4 k-mesh, bands at 3 k-points, spin-polarised): 32 s on 16 vCPUs (AMD EPYC).", "r²SCAN+U single point with independent-particle optics (10 atoms, 8×8×8 k-mesh, 97 bands, k·p interpolation between the k-points, spin-polarised): 45 s on 16 vCPUs (AMD EPYC).", "r²SCAN+U single point with independent-particle optics (10 atoms, 8×8×8 k-mesh, 1 k-point for the optics, 32 empty bands, spin-polarised): 50 s on 16 vCPUs (AMD EPYC).", "Together these used 34 vCPU-minutes."]}}